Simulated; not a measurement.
{"formula": "Ta6Ga5", "space_group": "P6_3/mmc", "property": "relaxed structure and formation energy", "method": {"name": "r²SCAN", "program": "dft", "known_error": "On alloys and other crystals with few anions or none in our tests, it missed measured formation enthalpies by 0.05 eV per atom and volumes by 1.5% on average. Its competing phases and elements may have used one too. Put on one zero, their energies agreed within 0.13 meV per atom in nine of ten, but about one magnetic run in fifty ended in another state."}, "notes": ["A learned potential took the relaxation's first steps, and DFT finished it. No distortion of lower symmetry was looked for, except any that an order of spins or orbitals brings, so the crystal may be unstable against one.", "The values with spin–orbit coupling rest on a further run, with no atom moved. All the others leave it out.", "The hull is built from a list of measured and predicted phases of these elements, in the same method. Most of those were relaxed by a learned potential and then loosely by DFT, which in a few left the potential's cell as it was.", "In our tests the cohesive energies of 22 transition metals missed by 0.4 eV per atom on average, and a compound carries its elements' errors in proportion.", "The states at the Fermi level are averaged over about 0.1 eV.", "A label such as Ta1 counts that element's sites, in the structure's order.", "The formation energy is relative to bcc Ta and α-Ga.", "Our list of phases has no other structure of this formula, so none was compared."], "structure": {"cell": {"a": 8.882, "c": 5.442}, "sites": [["Ta", "6g", 0.5, 0, 0], ["Ta", "6h", 0.1527, 0.3054, 0.25], ["Ga", "2a", 0, 0, 0], ["Ga", "2c", "1/3", "2/3", 0.25], ["Ga", "6h", 0.7944, 0.5888, 0.25]], "relaxed_in": "r²SCAN", "before_relaxation": {"source": "a calculated one from the Materials Project", "space_group": "P6_3/mmc", "cell": {"a": 8.94, "c": 5.471}, "sites": [["Ta", "6g", 0.5, 0, 0], ["Ta", "6h", 0.1532, 0.3064, 0.25], ["Ga", "2a", 0, 0, 0], ["Ga", "2c", "1/3", "2/3", 0.25], ["Ga", "6h", 0.7944, 0.5888, 0.25]]}}, "values": {"formation_energy_eV_per_atom": -0.259, "energy_above_hull_meV_per_atom": 82, "cohesive_energy_eV_per_atom": 5.89, "band_gap_eV": 0.0, "states_at_fermi_level_per_eV_per_atom": 0.46, "unenhanced_sommerfeld_coefficient_mJ_per_K2_per_mol_of_atoms": 1.08, "density_g_per_cm3": 12.81, "volume_Å3_per_atom": 16.9, "magnetic_order": "none", "formation_energy_with_spin_orbit_eV_per_atom": -0.265, "band_gap_with_spin_orbit_eV": 0.0, "states_at_fermi_level_with_spin_orbit_per_eV_per_atom": 0.48, "dimensions_of_bonding": 3, "is_polar": false, "nearest_neighbours_Å": {"Ta–Ga": 2.69}, "neighbours": {"Ta1": "6 Ga (4 at 2.69 and 2 at 2.90 Å) and 6 Ta (2 at 2.72 and 4 at 3.00 Å) [distorted icosahedron]", "Ta2": "7 Ga at 2.72 to 2.85 Å and 8 Ta (4 at 3.00 and 4 at 3.60 Å)", "Ga1": "6 Ta at 2.72 Å and 2 Ga at 2.72 Å", "Ga2": "9 Ta (3 at 2.78 and 6 at 2.90 Å)", "Ga3": "8 Ta (4 at 2.69, 2 at 2.84 and 2 at 2.85 Å)"}, "lowest_mixture_of_other_formulas": [{"formula": "Ta3Ga2", "space_group": "P4/mbm", "share_of_atoms": 0.831, "formation_energy_eV_per_atom": -0.364, "structure_is_from": "the Materials Project"}, {"formula": "Ta5Ga13", "space_group": "Cmmm", "share_of_atoms": 0.169, "formation_energy_eV_per_atom": -0.232, "structure_is_by_analogy": true}], "energy_above_that_mixture_meV_per_atom": 82}, "notes_on_the_results": {"notes": ["The relaxed crystal is itself among the listed phases, one from the Materials Project, and the Materials Project or the COD lists a sample in its space group.", "No lower state came from starting with parallel or opposed spins."]}, "run_times": {"relaxation_and_ground_state": ["The learned potential PET-MAD, first guess at the structure, which DFT may not use (22 atoms): 12 s on 4 vCPUs (AMD EPYC).", "r²SCAN single point, 3 runs (22 atoms): from 19 s (112 k-points, light settings) to 29 s (45 k-points, spin-polarised) on 4 vCPUs (AMD EPYC), summing to 72 s.", "r²SCAN single point, 9 runs: from 11 s (22 atoms, 112 k-points, spin-polarised, light settings) to 77 s (44 atoms, 64 k-points, spin-polarised, light settings) on 16 vCPUs, summing to 4.5 min.", "r²SCAN relaxation (22 atoms, 175 k-points, 5 steps): 15 s on 16 vCPUs (AMD EPYC).", "r²SCAN single point with band energies (22 atoms, 175 k-points, bands at 78 k-points): 20 s on 16 vCPUs (AMD EPYC).", "r²SCAN single point with density of states (22 atoms, 96 k-points, 768-point k-mesh for the density of states): 16 s on 16 vCPUs (AMD EPYC).", "r²SCAN+SOC single point with density of states (22 atoms, 96 k-points, 768-point k-mesh for the density of states): 63 s on 16 vCPUs (AMD EPYC).", "Together these used 1.8 vCPU-hours."]}}